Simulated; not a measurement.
{"formula": "Sr2Cu2O5", "space_group": "Pbam", "property": "Seebeck coefficient against doping and temperature", "of": {"carriers": "holes"}, "method": {"name": "Boltzmann equation at a constant relaxation time, on r²SCAN's bands with spin–orbit coupling", "program": "The DFT code and BoltzTraP2 26.3.1", "known_error": "In our tests on six undoped semimetals at 300 K, it had the wrong sign in four, and missed the measured coefficients by 9 to 177 μV/K. In later tests with the DFT code on ScAs and WSi₂, whose bands overlap by over 1 eV, it had the right signs, and missed their small coefficients by up to 7 μV/K. Our only test on a doped crystal whose bands overlap by over 0.1 eV in r²SCAN was Cu₃SbSe₄, which is really a semiconductor, and there it missed measured coefficients by up to 340 μV/K. Our checks add no k-points between the lines that a note describes, so a value can occasionally be off by several times what they show, above all where many bands cross near an edge, as in a supercell."}, "notes": ["Each mass is that of one parabolic band with as many holes and the same conductivity or Seebeck coefficient. Those are of the holes alone, and count the undoped crystal's own among them.", "The values without an axis are for grains of all orientations side by side.", "While one sign of carrier conducts, the coefficient depends on how the relaxation time changes with energy, and not on its length. The second set of values has scattering in proportion to the density of states, which in doped crystals missed measurements by more, nearly always falling short, and sometimes had the wrong sign. Among undoped semimetals it had the measured sign in CoSi, NbP, NbAs, TaAs and ScAs, but on r²SCAN's bands not in Fe₂VAl.", "Doping only moves the Fermi level in the static crystal's bands, which is crude at 10²¹ per cm³. Phonon drag and polarons are left out, and whether the crystal can be so doped or so heated isn't calculated."], "caution": "Some of these results are doubtful; see the notes after them.", "values": {"net_doping_per_cm3": [1e+18, 1e+19, 1e+20, 1e+21], "seebeck_coefficient_microvolt_per_K": {"300 K": [-18, -17, -16, 3], "600 K": [-26, -26, -25, -10], "900 K": [-34, -34, -33, -24]}, "seebeck_coefficient_with_scattering_by_density_of_states_microvolt_per_K": {"300 K": [-62, -62, -64, -73], "600 K": [-89, -90, -91, -102], "900 K": [-92, -92, -94, -106]}, "seebeck_coefficient_by_axis_microvolt_per_K": {"a": {"300 K": [32, 32, 32, 29], "600 K": [41, 41, 41, 37], "900 K": [37, 37, 37, 38]}, "b": {"300 K": [17, 17, 17, 29], "600 K": [54, 54, 55, 65], "900 K": [75, 75, 76, 83]}, "c": {"300 K": [-34, -34, -33, -10], "600 K": [-46, -46, -45, -32], "900 K": [-54, -54, -53, -47]}}, "conductivity_over_relaxation_time_1e18_per_ohm_m_s": {"300 K": [42, 42, 42, 40], "600 K": [50, 50, 49, 47], "900 K": [58, 58, 57, 54]}, "conductivity_over_relaxation_time_by_axis_1e18_per_ohm_m_s": {"a": {"300 K": [23, 23, 23, 28], "600 K": [22, 22, 22, 25], "900 K": [21, 21, 21, 23]}, "b": {"300 K": [12, 12, 12, 13], "600 K": [12, 12, 12, 14], "900 K": [12, 12, 12, 14]}, "c": {"300 K": [93, 93, 91, 78], "600 K": [120, 120, 110, 100], "900 K": [140, 140, 140, 130]}}, "undoped_seebeck_coefficient_microvolt_per_K": {"300 K": -18, "600 K": -26, "900 K": -34}, "undoped_seebeck_coefficient_with_scattering_by_density_of_states_microvolt_per_K": {"300 K": -62, "600 K": -89, "900 K": -92}, "undoped_seebeck_coefficient_by_axis_microvolt_per_K": {"a": {"300 K": 32, "600 K": 41, "900 K": 37}, "b": {"300 K": 17, "600 K": 54, "900 K": 75}, "c": {"300 K": -34, "600 K": -46, "900 K": -54}}, "undoped_conductivity_over_relaxation_time_1e18_per_ohm_m_s": {"300 K": 42, "600 K": 50, "900 K": 58}, "undoped_conductivity_over_relaxation_time_by_axis_1e18_per_ohm_m_s": {"a": {"300 K": 23, "600 K": 22, "900 K": 21}, "b": {"300 K": 12, "600 K": 12, "900 K": 12}, "c": {"300 K": 93, "600 K": 120, "900 K": 140}}, "undoped_carriers_of_each_sign_per_cm3": {"300 K": 6.5e+20, "600 K": 9e+20, "900 K": 1.2e+21}, "fermi_level_below_the_valence_band_top_eV": {"300 K": [0.12, 0.12, 0.13, 0.17], "600 K": [0.09, 0.09, 0.1, 0.14], "900 K": [0.06, 0.06, 0.07, 0.1]}, "conductivity_mass_in_electron_masses": {"300 K": [1.6, 1.6, 1.6, 1.9], "600 K": [2.2, 2.2, 2.2, 2.5], "900 K": [3.0, 3.0, 3.0, 3.2]}, "seebeck_mass_in_electron_masses": {"300 K": [2.6, 2.6, 2.7, 3.7], "600 K": [3.3, 3.3, 3.4, 3.7], "900 K": [3.5, 3.5, 3.6, 3.6]}, "highest_power_factor_over_relaxation_time_1e10_W_per_m_K2_s": {"300 K": null}, "doping_at_that_power_factor_per_cm3": {"300 K": null}, "seebeck_coefficient_at_that_power_factor_microvolt_per_K": {"300 K": null}, "overlap_of_these_bands_eV": 0.34}, "structure": {"cell": {"a": 5.481, "b": 10.898, "c": 3.695}, "sites": [["Sr", "4g", 0.2168, 0.1348, 0], ["Cu", "4h", 0.2436, 0.3783, 0.5], ["O", "2b", 0, 0, 0.5], ["O", "4g", 0.2022, 0.4027, 0], ["O", "4h", 0.0105, 0.732, 0.5]], "relaxed_in": "r²SCAN", "starting_structure": "a calculated one from the Materials Project"}, "ground_state": {"method": "r²SCAN", "program": "dft", "energy_above_hull_meV_per_atom": 55, "magnetic_order": "none"}, "notes_on_the_results": {"notes": ["The undoped crystal's own electrons and holes change the coefficient by 10 μV/K or more up to 10²¹ per cm³ at 300 K, up to 10²¹ at 600 K and up to 10²¹ at 900 K, and the second set's often at heavier doping and lower temperature too. Those values, of which some even have their sign reversed, hang on the overlap, and on giving electrons and holes the same relaxation time. r²SCAN can close a real gap.", "The bands have an overlap of 0.34 eV, against an overlap of 0.34 eV without spin–orbit coupling. A narrow gap or an overlap can change much with the method, and these results with it.", "Within 0.3 eV of their top, the valence bands have maxima at a point near k = (0, 0, 0.2) (2 valleys), at the zone-boundary point k = (0, 0, 0.5) (one valley, 0.15 eV lower), at a point near k = (0, 0.5, 0.18) (2 valleys, 0.18 eV lower) and at the zone-boundary point k = (0, 0.5, 0.5) (one valley, 0.18 eV lower). Here k is in the reciprocal axes of the conventional cell. Valleys with a barrier of under 15 meV between them count as one. Where two bands cross, the interpolation can make the crossing look like a valley.", "The sums count the calculated bands' states within 1.2 eV of the band edges, with BoltzTraP2's limit on the Fermi function's argument (fd._FD_XMAX) set to 60. For the second set, our script finds the mean squared velocity at each energy in bins of 0.005 meV, on up to eight randomly shifted k-meshes.", "BoltzTraP2 interpolated the bands from 999 k-points that symmetry leaves distinct, and misses further points near the edges by about 2 meV. The crystal's lattice planes lie up to 10.9 Å apart, so each k-point near a band edge was put on a line of 12 across the zone, at right angles to those planes. As a check, the sums were repeated with lines of half as many, and with a Fourier series that is smoother from one line to the next, and on a coarser mesh of the interpolated bands, each time with other random shifts. That changes the given tables of Seebeck coefficients and conductivities by 2% or less, with a coefficient's size taken as at least 86 μV/K and at most 500. Any that it changes by over 5%, or doesn't give, is null, as is an axis's coefficient wherever its conductivity is. So is any mass or power factor that rests on one, or itself changes by over 10%, or whose best doping isn't settled.", "If the real crystal has a gap, even HSE06 may leave it too narrow or closed, since the structure was relaxed without one, which can move the bonds that set it.", "The undoped values hang on the overlap, and the coefficient above all on the assumption that electrons and holes have the same relaxation time.", "The highest power factor is sought among the dopings of 10¹⁷ to 10²¹ per cm³ that give the coefficient the carriers' own sign, and leave the Fermi level within 0.5 eV of the overlap. At 600 and 900 K there is no such doping.", "The remaining notes are on the crystal's structure and ground state.", "Learned potentials relaxed some other structures of this formula and put them higher, and DFT didn't calculate them, so one may still be lower.", "By the formula's charges, there are holes on its Cu or its anions, which r²SCAN may spread too far. So the real crystal may have moments or a gap, as most other salts with such holes do in our calculations."]}, "run_times": {"this_property": ["r²SCAN+SOC single point with band energies, 9 runs (18 atoms, 240 k-points): from 44 s (bands at 38 k-points) to 2.1 min (bands at 156 k-points) on 16 vCPUs, summing to 11 min.", "BoltzTraP2, band interpolation and Boltzmann transport, 4 runs (18 atoms, 23 bands): from 30 s to 2.1 min (both of those: 999 irreducible k-points) on 4 vCPUs (AMD EPYC), summing to 4.2 min.", "BoltzTraP2, band interpolation and search for valleys (18 atoms, 23 bands, 539 irreducible k-points): 15 s on 4 vCPUs (AMD EPYC).", "Together these used 3.2 vCPU-hours."]}}